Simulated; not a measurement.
{"material": "Al₀.₃₁₂₅Ga₀.₆₈₇₅N/In₀.₁₂₅Ga₀.₈₇₅N on GaN(0001)", "family": "junctions of wurtzite nitrides and oxides", "design": {"substrate": "GaN", "face": "0001", "first": "Al0.3125Ga0.6875N", "second": "In0.125Ga0.875N"}, "junction": "Al₀.₃₁₂₅Ga₀.₆₈₇₅N/In₀.₁₂₅Ga₀.₈₇₅N on GaN(0001)", "substrate": "GaN", "face": "0001", "method": "VASP. Each layer is strained to the substrate's lattice and relaxed in r²SCAN+rVV10. Its band edges are HSE06's, plus the shift that spin–orbit coupling gives the valence edge in r²SCAN. A superlattice of the two, relaxed in r²SCAN, lines them up. An alloy's conduction edge is the centre of its lowest unfolded valley.", "check_against_measurements": {"summary": "Against ten measured wurtzite junctions, all with GaN or ZnO as one side, changes in the barrier for holes were worse than predicting none. That comes from ScAlN on GaN, which missed a second-hand value (Jin et al., 2020, as quoted by Lonergan et al., 2026) by 0.79 eV. Our DFT code gives the same barrier within 0.01, and the cause is unchecked. Scandium was left out of these rules after that was seen. The other nine missed by 0.07 on average, where their measured barriers average only 0.11 and none is over 0.25, so they miss the bar too. Of four barriers for electrons, two came out at about half the measured value, and one at over twice it. Larger barriers are unchecked, and the gaps weren't scored.", "properties": {"barrier for electrons": {"bar": "missed, with only four measured junctions against the six needed, which were 0.18 eV off on barriers that average 0.33", "least_change_taken_as_resolved": "0.35 eV"}, "barrier for holes": {"bar": "missed, with an error in a change of 0.25 eV, or 0.09 without one junction with scandium, where predicting no change has 0.17 and the bar is half of that", "least_change_taken_as_resolved": "0.35 eV"}}, "failed": {"barrier for holes, counting one junction with scandium, which was then left out of the family": "an error in a change of 0.25 eV, against a bar of 0.09 and 0.17 for predicting no change"}}, "limits": "The atoms are at rest and the interfaces abrupt. Each layer is taken as coherent and uniform, whether or not it could be grown so. This method's gaps are mostly too small, by up to about 0.3 eV in cubic III–V compounds, 0.5 in cubic II–VI ones and 0.9 in ZnO, so it can close a narrow gap that is really open. On this polar face the layers' polarisation gives them fields. The barriers are the steps at the interfaces, without those. An alloy's small cell can split its top valence bands without any strain, which lifts its valence edge. The small cell also mixes the valleys, so the conduction edge can lie 0.3 eV above the cell's lowest level, and is then uncertain by about 0.1. The line-up is the mean over two cuts of the alloy's cell, of which the first is shown.", "definition": "A barrier is the step in energy that a carrier meets in passing from the first layer into the second, as the mean of the superlattice's two interfaces. For electrons it is the second layer's conduction edge less the first's, and for holes the first layer's valence edge less the second's.", "barriers_eV": {"HSE06": {"electrons": -0.711, "holes": -0.356}, "HSE06 with spin–orbit coupling": {"electrons": -0.711, "holes": -0.338}}, "alignment_as_calculated": "of type I, with both carriers in the second layer, though its smaller barrier is near enough to zero for the method's error to change the type", "fields_along_0001_in_the_superlattices_layers_MV_per_cm": [3.0, -2.6], "first_layer": {"material": "Al0.3125Ga0.6875N", "cell": "one special quasirandom structure of 32 atoms", "unstrained_a_by_Vegards_law_A": 3.157, "mean_strain_in_plane_percent": 0.79, "strain_along_growth_axis_percent": -0.25, "mean_tensile_stress_in_plane_GPa": 3.8, "mean_bond_lengths_A": {"Al–N": 1.904, "Ga–N": 1.953}, "band_gap_eV": {"HSE06": 3.796, "HSE06 with spin–orbit coupling": 3.795}, "HSE06_valleys_above_conduction_edge_eV": {"Γ": [0.0], "U": [1.82, 1.82, 1.81], "K": [2.54], "M": [2.58, 2.58, 2.59]}, "r2SCAN_splitting_of_top_two_valence_bands_by_strain_and_the_cells_low_symmetry_eV": 0.028, "structure_before_relaxing": {"cell_A": [[6.364, 0.0, 0.0], [-3.182, 5.511, 0.0], [0.0, 0.0, 10.182]], "symbols": ["Al", "N", "Ga", "N", "Al", "N", "Ga", "N", "Al", "N", "Ga", "N", "Ga", "N", "Ga", "N", "Ga", "N", "Al", "N", "Ga", "N", "Ga", "N", "Al", "N", "Ga", "N", "Ga", "N", "Ga", "N"], "positions_A": [[0.0, 1.837, 1.273], [0.0, 1.837, 3.182], [1.591, 0.919, 3.818], [1.591, 0.919, 0.636], [0.0, 1.837, 6.364], [0.0, 1.837, 8.273], [1.591, 0.919, 8.909], [1.591, 0.919, 5.727], [-1.591, 4.593, 1.273], [-1.591, 4.593, 3.182], [0.0, 3.674, 3.818], [0.0, 3.674, 0.636], [-1.591, 4.593, 6.364], [-1.591, 4.593, 8.273], [0.0, 3.674, 8.909], [0.0, 3.674, 5.727], [3.182, 1.837, 1.273], [3.182, 1.837, 3.182], [4.773, 0.919, 3.818], [4.773, 0.919, 0.636], [3.182, 1.837, 6.364], [3.182, 1.837, 8.273], [4.773, 0.919, 8.909], [4.773, 0.919, 5.727], [1.591, 4.593, 1.273], [1.591, 4.593, 3.182], [3.182, 3.674, 3.818], [3.182, 3.674, 0.636], [1.591, 4.593, 6.364], [1.591, 4.593, 8.273], [3.182, 3.674, 8.909], [3.182, 3.674, 5.727]]}, "structure_after_relaxing": {"cell_A": [[6.364, 0.0, 0.0], [-3.182, 5.511, 0.0], [0.0, 0.0, 10.204]], "symbols": ["Al", "N", "Ga", "N", "Al", "N", "Ga", "N", "Al", "N", "Ga", "N", "Ga", "N", "Ga", "N", "Ga", "N", "Al", "N", "Ga", "N", "Ga", "N", "Al", "N", "Ga", "N", "Ga", "N", "Ga", "N"], "positions_A": [[-0.003, 1.836, 1.273], [-0.037, 1.817, 3.164], [1.582, 0.918, 3.806], [1.553, 0.902, 0.685], [-0.005, 1.835, 6.351], [-0.003, 1.839, 8.25], [1.581, 0.923, 8.928], [1.556, 0.937, 5.763], [-1.589, 4.593, 1.259], [-1.589, 4.595, 3.149], [-0.0, 3.672, 3.796], [0.002, 3.67, 0.707], [-1.587, 4.592, 6.366], [-1.588, 4.591, 8.317], [0.002, 3.665, 8.939], [0.001, 3.634, 5.753], [3.185, 1.833, 1.273], [3.216, 1.814, 3.225], [4.781, 0.917, 3.802], [4.812, 0.899, 0.68], [3.189, 1.832, 6.354], [3.184, 1.836, 8.313], [4.782, 0.921, 8.93], [4.812, 0.937, 5.706], [1.589, 4.596, 1.271], [1.587, 4.636, 3.169], [3.181, 3.681, 3.795], [3.179, 3.713, 0.695], [1.589, 4.599, 6.356], [1.588, 4.593, 8.307], [3.18, 3.676, 8.939], [3.183, 3.677, 5.742]]}}, "second_layer": {"material": "In0.125Ga0.875N", "cell": "one special quasirandom structure of 32 atoms", "unstrained_a_by_Vegards_law_A": 3.227, "mean_strain_in_plane_percent": -1.39, "strain_along_growth_axis_percent": 0.8, "mean_tensile_stress_in_plane_GPa": -6.1, "mean_bond_lengths_A": {"Ga–N": 1.944, "In–N": 2.089}, "band_gap_eV": {"HSE06": 2.729, "HSE06 with spin–orbit coupling": 2.746}, "HSE06_valleys_above_conduction_edge_eV": {"Γ": [0.0], "U": [2.35, 2.32, 2.35], "K": [3.23], "M": [3.54, 3.53, 3.54]}, "r2SCAN_splitting_of_top_two_valence_bands_by_strain_and_the_cells_low_symmetry_eV": 0.017, "structure_before_relaxing": {"cell_A": [[6.364, 0.0, 0.0], [-3.182, 5.511, 0.0], [0.0, 0.0, 10.585]], "symbols": ["In", "N", "Ga", "N", "Ga", "N", "Ga", "N", "Ga", "N", "In", "N", "Ga", "N", "Ga", "N", "Ga", "N", "Ga", "N", "Ga", "N", "Ga", "N", "Ga", "N", "Ga", "N", "Ga", "N", "Ga", "N"], "positions_A": [[0.0, 1.837, 1.323], [0.0, 1.837, 3.308], [1.591, 0.919, 3.969], [1.591, 0.919, 0.662], [0.0, 1.837, 6.616], [0.0, 1.837, 8.6], [1.591, 0.919, 9.262], [1.591, 0.919, 5.954], [-1.591, 4.593, 1.323], [-1.591, 4.593, 3.308], [0.0, 3.674, 3.969], [0.0, 3.674, 0.662], [-1.591, 4.593, 6.616], [-1.591, 4.593, 8.6], [0.0, 3.674, 9.262], [0.0, 3.674, 5.954], [3.182, 1.837, 1.323], [3.182, 1.837, 3.308], [4.773, 0.919, 3.969], [4.773, 0.919, 0.662], [3.182, 1.837, 6.616], [3.182, 1.837, 8.6], [4.773, 0.919, 9.262], [4.773, 0.919, 5.954], [1.591, 4.593, 1.323], [1.591, 4.593, 3.308], [3.182, 3.674, 3.969], [3.182, 3.674, 0.662], [1.591, 4.593, 6.616], [1.591, 4.593, 8.6], [3.182, 3.674, 9.262], [3.182, 3.674, 5.954]]}, "structure_after_relaxing": {"cell_A": [[6.364, 0.0, 0.0], [-3.182, 5.511, 0.0], [0.0, 0.0, 10.58]], "symbols": ["In", "N", "Ga", "N", "Ga", "N", "Ga", "N", "Ga", "N", "In", "N", "Ga", "N", "Ga", "N", "Ga", "N", "Ga", "N", "Ga", "N", "Ga", "N", "Ga", "N", "Ga", "N", "Ga", "N", "Ga", "N"], "positions_A": [[-0.0, 1.828, 1.326], [-0.0, 1.738, 3.425], [1.599, 0.904, 4.005], [1.693, 0.876, 0.579], [0.0, 1.809, 6.657], [0.0, 1.827, 8.619], [1.611, 0.916, 9.232], [1.597, 0.903, 5.971], [-1.595, 4.608, 1.275], [-1.681, 4.654, 3.225], [0.0, 3.714, 4.041], [0.0, 3.783, 0.592], [-1.615, 4.591, 6.662], [-1.61, 4.591, 8.602], [-0.0, 3.689, 9.224], [-0.0, 3.672, 6.148], [3.182, 1.829, 1.317], [3.182, 1.833, 3.306], [4.765, 0.904, 4.005], [4.671, 0.876, 0.579], [3.182, 1.84, 6.606], [3.182, 1.848, 8.557], [4.753, 0.916, 9.232], [4.767, 0.903, 5.971], [1.595, 4.608, 1.275], [1.681, 4.654, 3.225], [3.182, 3.686, 3.942], [3.182, 3.664, 0.644], [1.615, 4.591, 6.662], [1.61, 4.591, 8.602], [3.182, 3.664, 9.265], [3.182, 3.675, 5.924]]}}, "superlattice_before_relaxing": {"cell_A": [[6.364, 0.0, 0.0], [-3.182, 5.511, 0.0], [0.0, 0.0, 31.176]], "symbols": ["Al", "N", "Ga", "N", "Al", "N", "Ga", "N", "Al", "N", "Ga", "N", "Ga", "N", "Ga", "N", "Ga", "N", "Al", "N", "Ga", "N", "Ga", "N", "Al", "N", "Ga", "N", "Ga", "N", "Ga", "N", "Al", "N", "Ga", "N", "Al", "N", "Ga", "N", "Ga", "N", "Al", "N", "Al", "N", "Ga", "N", "In", "N", "Ga", "N", "Ga", "N", "Ga", "N", "Ga", "N", "In", "N", "Ga", "N", "Ga", "N", "Ga", "N", "Ga", "N", "Ga", "N", "Ga", "N", "Ga", "N", "Ga", "N", "Ga", "N", "Ga", "N", "In", "N", "Ga", "N", "Ga", "N", "In", "N", "Ga", "N", "Ga", "N", "Ga", "N", "Ga", "N"], "positions_A": [[-0.003, 1.836, 1.273], [-0.037, 1.817, 3.164], [1.582, 0.918, 3.806], [1.553, 0.902, 0.685], [-0.005, 1.835, 6.351], [-0.003, 1.839, 8.25], [1.581, 0.923, 8.928], [1.556, 0.937, 5.763], [-1.589, 4.593, 1.259], [-1.589, 4.595, 3.149], [-0.0, 3.672, 3.796], [0.002, 3.67, 0.707], [-1.587, 4.592, 6.366], [-1.588, 4.591, 8.317], [0.002, 3.665, 8.939], [0.001, 3.634, 5.753], [3.185, 1.833, 1.273], [3.216, 1.814, 3.225], [4.781, 0.917, 3.802], [4.812, 0.899, 0.68], [3.189, 1.832, 6.354], [3.184, 1.836, 8.313], [4.782, 0.921, 8.93], [4.812, 0.937, 5.706], [1.589, 4.596, 1.271], [1.587, 4.636, 3.169], [3.181, 3.681, 3.795], [3.179, 3.713, 0.695], [1.589, 4.599, 6.356], [1.588, 4.593, 8.307], [3.18, 3.676, 8.939], [3.183, 3.677, 5.742], [-0.003, 1.836, 11.477], [-0.037, 1.817, 13.369], [1.582, 0.918, 14.011], [1.553, 0.902, 10.889], [-1.589, 4.593, 11.464], [-1.589, 4.595, 13.353], [-0.0, 3.672, 14.0], [0.002, 3.67, 10.911], [3.185, 1.833, 11.477], [3.216, 1.814, 13.429], [4.781, 0.917, 14.006], [4.812, 0.899, 10.884], [1.589, 4.596, 11.475], [1.587, 4.636, 13.373], [3.181, 3.681, 13.999], [3.179, 3.713, 10.899], [0.0, 1.828, 16.632], [0.0, 1.738, 18.731], [1.599, 0.904, 19.311], [1.693, 0.876, 15.885], [0.0, 1.809, 21.963], [0.0, 1.827, 23.925], [1.611, 0.916, 24.538], [1.597, 0.903, 21.277], [-1.595, 4.608, 16.581], [-1.681, 4.654, 18.531], [0.0, 3.714, 19.347], [0.0, 3.783, 15.898], [-1.615, 4.591, 21.968], [-1.61, 4.591, 23.908], [-0.0, 3.689, 24.53], [0.0, 3.672, 21.454], [3.182, 1.829, 16.623], [3.182, 1.833, 18.612], [4.765, 0.904, 19.311], [4.671, 0.876, 15.885], [3.182, 1.84, 21.912], [3.182, 1.848, 23.863], [4.753, 0.916, 24.538], [4.767, 0.903, 21.277], [1.595, 4.608, 16.581], [1.681, 4.654, 18.531], [3.182, 3.686, 19.248], [3.182, 3.664, 15.95], [1.615, 4.591, 21.968], [1.61, 4.591, 23.908], [3.182, 3.664, 24.571], [3.182, 3.675, 21.23], [0.0, 1.828, 27.212], [0.0, 1.738, 29.31], [1.599, 0.904, 29.891], [1.693, 0.876, 26.465], [-1.595, 4.608, 27.161], [-1.681, 4.654, 29.111], [0.0, 3.714, 29.927], [0.0, 3.783, 26.478], [3.182, 1.829, 27.203], [3.182, 1.833, 29.191], [4.765, 0.904, 29.891], [4.671, 0.876, 26.465], [1.595, 4.608, 27.161], [1.681, 4.654, 29.111], [3.182, 3.686, 29.828], [3.182, 3.664, 26.53]]}, "superlattice_after_relaxing": {"cell_A": [[6.364, 0.0, 0.0], [-3.182, 5.511, 0.0], [0.0, 0.0, 31.176]], "symbols": ["Al", "N", "Ga", "N", "Al", "N", "Ga", "N", "Al", "N", "Ga", "N", "Ga", "N", "Ga", "N", "Ga", "N", "Al", "N", "Ga", "N", "Ga", "N", "Al", "N", "Ga", "N", "Ga", "N", "Ga", "N", "Al", "N", "Ga", "N", "Al", "N", "Ga", "N", "Ga", "N", "Al", "N", "Al", "N", "Ga", "N", "In", "N", "Ga", "N", "Ga", "N", "Ga", "N", "Ga", "N", "In", "N", "Ga", "N", "Ga", "N", "Ga", "N", "Ga", "N", "Ga", "N", "Ga", "N", "Ga", "N", "Ga", "N", "Ga", "N", "Ga", "N", "In", "N", "Ga", "N", "Ga", "N", "In", "N", "Ga", "N", "Ga", "N", "Ga", "N", "Ga", "N"], "positions_A": [[-0.002, 1.811, 1.279], [-0.037, 1.797, 3.167], [1.583, 0.914, 3.821], [1.565, 0.882, 0.669], [-0.006, 1.834, 6.354], [-0.003, 1.84, 8.246], [1.578, 0.924, 8.933], [1.556, 0.936, 5.768], [-1.602, 4.589, 1.295], [-1.603, 4.592, 3.171], [-0.001, 3.662, 3.788], [0.003, 3.671, 0.847], [-1.584, 4.589, 6.372], [-1.586, 4.592, 8.315], [0.001, 3.664, 8.944], [0.0, 3.63, 5.746], [3.186, 1.83, 1.264], [3.217, 1.811, 3.217], [4.781, 0.912, 3.815], [4.801, 0.88, 0.661], [3.189, 1.828, 6.369], [3.183, 1.834, 8.318], [4.784, 0.921, 8.935], [4.81, 0.937, 5.71], [1.603, 4.593, 1.305], [1.6, 4.633, 3.189], [3.18, 3.671, 3.822], [3.181, 3.713, 0.641], [1.584, 4.597, 6.36], [1.585, 4.595, 8.304], [3.179, 3.679, 8.934], [3.182, 3.671, 5.756], [-0.003, 1.84, 11.488], [-0.036, 1.823, 13.386], [1.603, 0.915, 13.987], [1.549, 0.906, 10.887], [-1.593, 4.594, 11.456], [-1.597, 4.593, 13.335], [0.0, 3.696, 13.993], [0.002, 3.671, 10.908], [3.184, 1.843, 11.462], [3.216, 1.83, 13.397], [4.761, 0.913, 13.982], [4.814, 0.902, 10.883], [1.592, 4.596, 11.467], [1.596, 4.633, 13.354], [3.18, 3.681, 14.008], [3.179, 3.719, 10.881], [-0.01, 1.825, 16.639], [-0.001, 1.741, 18.739], [1.601, 0.91, 19.308], [1.687, 0.875, 15.914], [0.0, 1.812, 21.959], [-0.0, 1.828, 23.925], [1.612, 0.917, 24.529], [1.597, 0.907, 21.279], [-1.598, 4.61, 16.602], [-1.681, 4.656, 18.549], [0.003, 3.716, 19.346], [-0.0, 3.786, 15.935], [-1.616, 4.594, 21.962], [-1.611, 4.593, 23.906], [-0.001, 3.691, 24.519], [0.0, 3.674, 21.457], [3.19, 1.827, 16.615], [3.186, 1.836, 18.613], [4.765, 0.909, 19.315], [4.676, 0.873, 15.853], [3.181, 1.844, 21.909], [3.181, 1.85, 23.862], [4.751, 0.918, 24.528], [4.767, 0.907, 21.282], [1.597, 4.618, 16.591], [1.683, 4.661, 18.542], [3.182, 3.688, 19.248], [3.182, 3.672, 15.97], [1.615, 4.593, 21.965], [1.61, 4.593, 23.908], [3.182, 3.666, 24.564], [3.181, 3.677, 21.233], [0.0, 1.828, 27.191], [0.001, 1.74, 29.293], [1.598, 0.903, 29.874], [1.695, 0.875, 26.46], [-1.596, 4.608, 27.15], [-1.683, 4.653, 29.102], [0.003, 3.715, 29.901], [-0.001, 3.784, 26.471], [3.182, 1.83, 27.195], [3.182, 1.835, 29.19], [4.768, 0.902, 29.87], [4.668, 0.876, 26.459], [1.596, 4.607, 27.147], [1.685, 4.653, 29.097], [3.182, 3.689, 29.821], [3.182, 3.663, 26.525]]}, "run_times": ["r²SCAN+rVV10 relaxation of a strained layer in VASP, 2 runs (32 atoms): 610 to 1,691 s each on 16 vCPUs (AMD EPYC, Intel Xeon).", "r²SCAN and HSE06 levels of a strained layer in VASP, 2 runs (32 atoms): 1,461 to 4,458 s each on 16 vCPUs (AMD EPYC).", "r²SCAN levels of a strained layer, without and with spin–orbit coupling, in VASP, 2 runs (32 atoms): 455 to 1,042 s each on 16 vCPUs (AMD EPYC).", "r²SCAN relaxation of the superlattice in VASP, 2 runs (96 atoms): 1,686 to 2,610 s each on 60 vCPUs (AMD EPYC, Intel Xeon)."]}